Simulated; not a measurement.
{"material": "amorphous AlYO₃ on GaN", "family": "amorphous insulators on GaN and silicon carbide", "design": {"channel": "GaN", "host": "Y", "guest": "Al", "share": 0.5, "nitrogen": 0}, "what": "one periodic stack of amorphous AlYO₃ and GaN(0001), with two interfaces", "formula": "Al23Ga120Y23H18N120O78", "method": "Quenched from the melt with the learned potential PET-MAD, and partly relaxed in r²SCAN with the channel's inner planes held. The barriers use this stack's line-up, HSE06 edges for the channel, and dielectric-dependent PBE0 edges for the vibrating glass. The channel is two mirrored halves, whose backs are capped with hydrogen and face each other across a gap.", "check_against_measurements": {"summary": "Barriers for holes were compared with 18 photoemission values from three groups, mostly of simple oxides on GaN. A change of insulator within one group's values was 0.63 eV off, against 1.03 eV for predicting no change, but among the metal oxides alone it was hardly better than predicting no change. Barriers for electrons failed the same check (1.6 eV off, no better than no change), and oxynitrides, the interface's own dipole and the other properties are unchecked.", "properties": {"barrier for holes": {"bar": "missed, with an error in a change of 0.63 eV, where 0.5 was allowed and predicting no change gives 1.03", "least_change_taken_as_resolved": "0.65 eV"}}, "failed": {"barrier for electrons": "an error in a change of 1.63 eV, against a bar of 0.50 and 1.60 for predicting no change"}}, "known_limit": "Against 12 measured cases on GaN and SiC, ten of this method's conduction edges were within about 0.8 eV, as often high as low. MgO's was about 3 eV too low, and that of an oxide of Al and Ti 1.5 eV too high. So a change in the barrier for electrons between insulators was no better than predicting none.", "caveats": ["By our own rule, a cell is partly crystallised if its cations' strongest Bragg peak is over half a perfect crystal's. Glassy ones have 0.15 to 0.4 of it, and some lie between.", "The hybrid's gaps of these glasses can miss those of real films by about 2 eV either way. Silica's is 9.9 eV against a measured 8.9 (Afanas'ev and Stesmans, 2000), and MgO's barriers on GaN are 2.3 eV for holes and 0.1 for electrons, against a measured 1.2 and 2.8 (Supardan and colleagues, 2019)."], "against_photoemission": "This very pair wasn't compared. In the check's Al₂O₃ on GaN, the insulator's conduction edge over the channel's valence edge is 0.13 eV above the median of 3 series of measurements (whose values span 0.8 eV), and the barrier for holes is within 0.1 eV of the median of 2 series of measurements (whose values span 0.8 eV). In the check's Al₀.₆₄Ti₀.₃₆O₁.₆₈ on GaN, the insulator's conduction edge over the channel's valence edge is 1.55 eV above one group's measured value, and the barrier for holes is 0.66 eV above one group's measured value. This design may miss by another amount.", "quench_ps": 13.8, "partly_crystallised": false, "strongest_bragg_peak_of_the_cations": 0.216, "barriers_ev": {"electrons": 1.936, "holes": 1.328}, "r2scan_gap_at_one_k_point_ev": 2.322, "largest_force_left_ev_angstrom": 0.039, "structure_from_learned_potential": {"lattice_angstrom": [[9.567, 5.524, 0.0], [-9.567, 5.524, 0.0], [0.0, 0.0, 46.425]], "sites_fractional": [["Ga", 0.9951, 0.4987, 0.6056], ["Ga", 0.1666, 0.8275, 0.6048], ["Ga", 0.9988, 0.9989, 0.6036], ["Ga", 0.1614, 0.3304, 0.6007], ["Ga", 0.3302, 0.6636, 0.602], ["Ga", 0.3281, 0.1611, 0.6055], ["Ga", 0.4922, 0.4952, 0.6031], ["Ga", 0.6641, 0.8307, 0.6051], ["Ga", 0.4993, 0.9971, 0.6027], ["Ga", 0.6619, 0.3306, 0.6024], ["Ga", 0.8313, 0.6644, 0.6057], ["Ga", 0.8313, 0.1605, 0.6048], ["N", 0.1621, 0.6611, 0.5899], ["N", 0.3302, 0.9972, 0.5907], ["N", 0.1674, 0.1653, 0.5898], ["N", 0.329, 0.4977, 0.5889], ["N", 0.4977, 0.83, 0.59], ["N", 0.492, 0.3281, 0.5906], ["N", 0.6633, 0.6625, 0.5913], ["N", 0.831, 0.9958, 0.5904], ["N", 0.6674, 0.1639, 0.59], ["N", 0.8291, 0.4988, 0.5905], ["N", 0.9999, 0.8309, 0.5917], ["N", 0.9933, 0.3309, 0.5905], ["Ga", 0.1655, 0.6657, 0.5482], ["Ga", 0.3326, 0.9997, 0.5485], ["Ga", 0.1674, 0.1661, 0.5479], ["Ga", 0.3332, 0.5, 0.5474], ["Ga", 0.5003, 0.8331, 0.5481], ["Ga", 0.4984, 0.3323, 0.5483], ["Ga", 0.6669, 0.6665, 0.5489], ["Ga", 0.833, 0.9996, 0.5485], ["Ga", 0.6675, 0.1663, 0.5482], ["Ga", 0.8333, 0.5005, 0.5486], ["Ga", 1.0, 0.8327, 0.549], ["Ga", 0.9982, 0.3333, 0.5484], ["N", 0.0, 0.5, 0.5346], ["N", 0.1667, 0.8333, 0.5346], ["N", 0.0, 0.0, 0.5346], ["N", 0.1667, 0.3333, 0.5346], ["N", 0.3333, 0.6667, 0.5346], ["N", 0.3333, 0.1667, 0.5346], ["N", 0.5, 0.5, 0.5346], ["N", 0.6667, 0.8333, 0.5346], ["N", 0.5, 0.0, 0.5346], ["N", 0.6667, 0.3333, 0.5346], ["N", 0.8333, 0.6667, 0.5346], ["N", 0.8333, 0.1667, 0.5346], ["Ga", 0.0, 0.5, 0.4925], ["Ga", 0.1667, 0.8333, 0.4925], ["Ga", 0.0, 0.0, 0.4925], ["Ga", 0.1667, 0.3333, 0.4925], ["Ga", 0.3333, 0.6667, 0.4925], ["Ga", 0.3333, 0.1667, 0.4925], ["Ga", 0.5, 0.5, 0.4925], ["Ga", 0.6667, 0.8333, 0.4925], ["Ga", 0.5, 0.0, 0.4925], ["Ga", 0.6667, 0.3333, 0.4925], ["Ga", 0.8333, 0.6667, 0.4925], ["Ga", 0.8333, 0.1667, 0.4925], ["N", 0.1667, 0.6667, 0.4787], ["N", 0.3333, 1.0, 0.4787], ["N", 0.1667, 0.1667, 0.4787], ["N", 0.3333, 0.5, 0.4787], ["N", 0.5, 0.8333, 0.4787], ["N", 0.5, 0.3333, 0.4787], ["N", 0.6667, 0.6667, 0.4787], ["N", 0.8333, 1.0, 0.4787], ["N", 0.6667, 0.1667, 0.4787], ["N", 0.8333, 0.5, 0.4787], ["N", 0.0, 0.8333, 0.4787], ["N", 1.0, 0.3333, 0.4787], ["Ga", 0.1667, 0.6667, 0.4365], ["Ga", 0.3333, 1.0, 0.4365], ["Ga", 0.1667, 0.1667, 0.4365], ["Ga", 0.3333, 0.5, 0.4365], ["Ga", 0.5, 0.8333, 0.4365], ["Ga", 0.5, 0.3333, 0.4365], ["Ga", 0.6667, 0.6667, 0.4365], ["Ga", 0.8333, 1.0, 0.4365], ["Ga", 0.6667, 0.1667, 0.4365], ["Ga", 0.8333, 0.5, 0.4365], ["Ga", 0.0, 0.8333, 0.4365], ["Ga", 1.0, 0.3333, 0.4365], ["N", 0.0, 0.5, 0.4227], ["N", 0.1667, 0.8333, 0.4227], ["N", 0.0, 0.0, 0.4227], ["N", 0.1667, 0.3333, 0.4227], ["N", 0.3333, 0.6667, 0.4227], ["N", 0.3333, 0.1667, 0.4227], ["N", 0.5, 0.5, 0.4227], ["N", 0.6667, 0.8333, 0.4227], ["N", 0.5, 0.0, 0.4227], ["N", 0.6667, 0.3333, 0.4227], ["N", 0.8333, 0.6667, 0.4227], ["N", 0.8333, 0.1667, 0.4227], ["Ga", 0.0, 0.5, 0.3806], ["Ga", 0.1667, 0.8333, 0.3806], ["Ga", 0.0, 0.0, 0.3806], ["Ga", 0.1667, 0.3333, 0.3806], ["Ga", 0.3333, 0.6667, 0.3806], ["Ga", 0.3333, 0.1667, 0.3806], ["Ga", 0.5, 0.5, 0.3806], ["Ga", 0.6667, 0.8333, 0.3806], ["Ga", 0.5, 0.0, 0.3806], ["Ga", 0.6667, 0.3333, 0.3806], ["Ga", 0.8333, 0.6667, 0.3806], ["Ga", 0.8333, 0.1667, 0.3806], ["N", 0.1667, 0.6667, 0.3668], ["N", 0.3333, 1.0, 0.3668], ["N", 0.1667, 0.1667, 0.3668], ["N", 0.3333, 0.5, 0.3668], ["N", 0.5, 0.8333, 0.3668], ["N", 0.5, 0.3333, 0.3668], ["N", 0.6667, 0.6667, 0.3668], ["N", 0.8333, 1.0, 0.3668], ["N", 0.6667, 0.1667, 0.3668], ["N", 0.8333, 0.5, 0.3668], ["N", 0.0, 0.8333, 0.3668], ["N", 1.0, 0.3333, 0.3668], ["H", 0.3333, 1.0, 0.3448], ["H", 0.1667, 0.1667, 0.3448], ["H", 0.3333, 0.5, 0.3448], ["H", 0.5, 0.8333, 0.3448], ["H", 0.6667, 0.6667, 0.3448], ["H", 0.6667, 0.1667, 0.3448], ["H", 0.8333, 0.5, 0.3448], ["H", 0.0, 0.8333, 0.3448], ["H", 1.0, 0.3333, 0.3448], ["Ga", 0.0068, 0.5035, 0.0021], ["Ga", 0.1754, 0.8407, 0.9961], ["Ga", 0.0071, 0.0046, 0.0006], ["Ga", 0.1743, 0.3391, 0.0006], ["Ga", 0.3437, 0.6717, 0.998], ["Ga", 0.3416, 0.1686, 0.9989], ["Ga", 0.5055, 0.5027, 0.0025], ["Ga", 0.6725, 0.8381, 0.001], ["Ga", 0.5059, 0.0047, 0.9978], ["Ga", 0.6744, 0.3407, 0.9986], ["Ga", 0.8394, 0.6726, 0.002], ["Ga", 0.8414, 0.1714, 0.0015], ["N", 0.1763, 0.6747, 0.0114], ["N", 0.3382, 0.0006, 0.0131], ["N", 0.1748, 0.1712, 0.0129], ["N", 0.3386, 0.5063, 0.0148], ["N", 0.5051, 0.8385, 0.0132], ["N", 0.5067, 0.3347, 0.0141], ["N", 0.6725, 0.6718, 0.0144], ["N", 0.8402, 0.0034, 0.015], ["N", 0.672, 0.1719, 0.0122], ["N", 0.8387, 0.5042, 0.0147], ["N", 0.0103, 0.8389, 0.0133], ["N", 0.0072, 0.3375, 0.0149], ["Ga", 0.1691, 0.6692, 0.0549], ["Ga", 0.3336, 0.9995, 0.0551], ["Ga", 0.1682, 0.1674, 0.0555], ["Ga", 0.3336, 0.5013, 0.0562], ["Ga", 0.5001, 0.834, 0.0554], ["Ga", 0.5008, 0.3326, 0.0559], ["Ga", 0.6674, 0.6676, 0.0564], ["Ga", 0.8343, 0.0002, 0.0564], ["Ga", 0.6666, 0.1671, 0.0551], ["Ga", 0.8332, 0.4997, 0.0563], ["Ga", 0.0026, 0.8345, 0.0556], ["Ga", 0.0011, 0.3337, 0.0565], ["N", 0.0, 0.5, 0.0697], ["N", 0.1667, 0.8333, 0.0697], ["N", 0.0, 0.0, 0.0697], ["N", 0.1667, 0.3333, 0.0697], ["N", 0.3333, 0.6667, 0.0697], ["N", 0.3333, 0.1667, 0.0697], ["N", 0.5, 0.5, 0.0697], ["N", 0.6667, 0.8333, 0.0697], ["N", 0.5, 0.0, 0.0697], ["N", 0.6667, 0.3333, 0.0697], ["N", 0.8333, 0.6667, 0.0697], ["N", 0.8333, 0.1667, 0.0697], ["Ga", 0.0, 0.5, 0.1119], ["Ga", 0.1667, 0.8333, 0.1119], ["Ga", 0.0, 0.0, 0.1119], ["Ga", 0.1667, 0.3333, 0.1119], ["Ga", 0.3333, 0.6667, 0.1119], ["Ga", 0.3333, 0.1667, 0.1119], ["Ga", 0.5, 0.5, 0.1119], ["Ga", 0.6667, 0.8333, 0.1119], ["Ga", 0.5, 0.0, 0.1119], ["Ga", 0.6667, 0.3333, 0.1119], ["Ga", 0.8333, 0.6667, 0.1119], ["Ga", 0.8333, 0.1667, 0.1119], ["N", 0.1667, 0.6667, 0.1257], ["N", 0.3333, 1.0, 0.1257], ["N", 0.1667, 0.1667, 0.1257], ["N", 0.3333, 0.5, 0.1257], ["N", 0.5, 0.8333, 0.1257], ["N", 0.5, 0.3333, 0.1257], ["N", 0.6667, 0.6667, 0.1257], ["N", 0.8333, 1.0, 0.1257], ["N", 0.6667, 0.1667, 0.1257], ["N", 0.8333, 0.5, 0.1257], ["N", 0.0, 0.8333, 0.1257], ["N", 1.0, 0.3333, 0.1257], ["Ga", 0.1667, 0.6667, 0.1678], ["Ga", 0.3333, 1.0, 0.1678], ["Ga", 0.1667, 0.1667, 0.1678], ["Ga", 0.3333, 0.5, 0.1678], ["Ga", 0.5, 0.8333, 0.1678], ["Ga", 0.5, 0.3333, 0.1678], ["Ga", 0.6667, 0.6667, 0.1678], ["Ga", 0.8333, 1.0, 0.1678], ["Ga", 0.6667, 0.1667, 0.1678], ["Ga", 0.8333, 0.5, 0.1678], ["Ga", 0.0, 0.8333, 0.1678], ["Ga", 1.0, 0.3333, 0.1678], ["N", 0.0, 0.5, 0.1816], ["N", 0.1667, 0.8333, 0.1816], ["N", 0.0, 0.0, 0.1816], ["N", 0.1667, 0.3333, 0.1816], ["N", 0.3333, 0.6667, 0.1816], ["N", 0.3333, 0.1667, 0.1816], ["N", 0.5, 0.5, 0.1816], ["N", 0.6667, 0.8333, 0.1816], ["N", 0.5, 0.0, 0.1816], ["N", 0.6667, 0.3333, 0.1816], ["N", 0.8333, 0.6667, 0.1816], ["N", 0.8333, 0.1667, 0.1816], ["Ga", 0.0, 0.5, 0.2238], ["Ga", 0.1667, 0.8333, 0.2238], ["Ga", 0.0, 0.0, 0.2238], ["Ga", 0.1667, 0.3333, 0.2238], ["Ga", 0.3333, 0.6667, 0.2238], ["Ga", 0.3333, 0.1667, 0.2238], ["Ga", 0.5, 0.5, 0.2238], ["Ga", 0.6667, 0.8333, 0.2238], ["Ga", 0.5, 0.0, 0.2238], ["Ga", 0.6667, 0.3333, 0.2238], ["Ga", 0.8333, 0.6667, 0.2238], ["Ga", 0.8333, 0.1667, 0.2238], ["N", 0.1667, 0.6667, 0.2376], ["N", 0.3333, 1.0, 0.2376], ["N", 0.1667, 0.1667, 0.2376], ["N", 0.3333, 0.5, 0.2376], ["N", 0.5, 0.8333, 0.2376], ["N", 0.5, 0.3333, 0.2376], ["N", 0.6667, 0.6667, 0.2376], ["N", 0.8333, 1.0, 0.2376], ["N", 0.6667, 0.1667, 0.2376], ["N", 0.8333, 0.5, 0.2376], ["N", 0.0, 0.8333, 0.2376], ["N", 1.0, 0.3333, 0.2376], ["H", 0.3333, 1.0, 0.2595], ["H", 0.1667, 0.1667, 0.2595], ["H", 0.3333, 0.5, 0.2595], ["H", 0.5, 0.8333, 0.2595], ["H", 0.6667, 0.6667, 0.2595], ["H", 0.6667, 0.1667, 0.2595], ["H", 0.8333, 0.5, 0.2595], ["H", 0.0, 0.8333, 0.2595], ["H", 1.0, 0.3333, 0.2595], ["O", 0.1756, 0.7991, 0.644], ["Y", 0.9867, 0.6756, 0.6755], ["Y", 0.6842, 0.6507, 0.7969], ["O", 0.4677, 0.1025, 0.7989], ["O", 0.8707, 0.1667, 0.9625], ["Y", 0.2011, 0.1292, 0.8824], ["Al", 0.7009, 0.8227, 0.727], ["O", 0.3758, 0.8962, 0.9083], ["O", 0.3122, 0.4271, 0.8579], ["O", 0.9871, 0.9904, 0.9604], ["Al", 0.0169, 0.5163, 0.837], ["Y", 0.3461, 0.3657, 0.8153], ["Y", 0.1429, 0.4572, 0.7793], ["O", 0.9039, 0.5809, 0.8479], ["O", 0.8685, 0.1046, 0.77], ["Al", 0.9155, 0.5347, 0.738], ["Al", 0.2804, 0.7523, 0.6639], ["O", 0.4989, 0.0019, 0.6423], ["Al", 0.3473, 0.4991, 0.9465], ["O", 0.4004, 0.8556, 0.6902], ["Y", 0.4834, 0.0828, 0.8678], ["O", 0.1097, 0.1552, 0.6879], ["O", 0.5478, 0.9094, 0.7726], ["O", 0.3197, 0.6437, 0.6427], ["O", 0.1744, 0.6664, 0.8512], ["O", 0.029, 0.0436, 0.6419], ["O", 0.1581, 0.34, 0.6408], ["O", 0.8396, 0.4714, 0.7024], ["O", 0.6329, 0.1628, 0.7559], ["O", 0.3384, 0.6591, 0.7408], ["Al", 0.3015, 0.7862, 0.8269], ["O", 0.9404, 0.6007, 0.9148], ["O", 0.6326, 0.3015, 0.6411], ["O", 0.8899, 0.8279, 0.8075], ["O", 0.5623, 0.7764, 0.8863], ["O", 0.7255, 0.9999, 0.7217], ["O", 0.6959, 0.3808, 0.9583], ["Y", 0.523, 0.563, 0.8767], ["O", 0.6758, 0.2456, 0.8499], ["Al", 0.3596, 0.0113, 0.9384], ["Al", 0.4436, 0.7138, 0.7734], ["O", 0.765, 0.4631, 0.7601], ["O", 0.7629, 0.9991, 0.8412], ["O", 0.4854, 0.4882, 0.9639], ["Al", 0.7035, 0.0503, 0.7568], ["O", 0.1859, 0.8671, 0.9538], ["Y", 0.6112, 0.3293, 0.725], ["O", 0.5932, 0.1753, 0.6895], ["O", 0.1215, 0.296, 0.8085], ["O", 0.5868, 0.6952, 0.833], ["Al", 0.1543, 0.0492, 0.6673], ["Al", 0.6009, 0.847, 0.8499], ["O", 0.4637, 0.8898, 0.8445], ["Al", 0.3102, 0.0698, 0.8137], ["Y", 0.9833, 0.1307, 0.7269], ["Y", 0.0122, 0.8175, 0.8431], ["O", 0.5864, 0.4342, 0.8117], ["O", 0.3733, 0.6659, 0.9574], ["Al", 0.4642, 0.0135, 0.7674], ["O", 0.3931, 0.1373, 0.9069], ["Al", 0.3035, 0.7783, 0.7223], ["O", 0.8292, 0.6689, 0.6456], ["O", 0.3919, 0.4541, 0.9138], ["Al", 0.0348, 0.8804, 0.7245], ["Y", 0.6153, 0.9451, 0.6764], ["O", 0.2427, 0.1518, 0.7928], ["Al", 0.3048, 0.4839, 0.6563], ["Y", 0.8736, 0.1413, 0.8775], ["Y", 0.6403, 0.6352, 0.6679], ["Y", 0.5049, 0.3455, 0.9331], ["Al", 0.8449, 0.0089, 0.9487], ["O", 0.1847, 0.5246, 0.9069], ["O", 0.6142, 0.7222, 0.7577], ["O", 0.1025, 0.8852, 0.8905], ["Y", 0.7937, 0.4198, 0.8812], ["O", 0.9624, 0.4527, 0.8025], ["O", 0.4571, 0.4912, 0.6428], ["O", 0.417, 0.2925, 0.7441], ["O", 0.9883, 0.4925, 0.9626], ["Y", 0.4175, 0.4967, 0.7307], ["O", 0.9705, 0.5003, 0.6447], ["Al", 0.2468, 0.1944, 0.756], ["O", 0.829, 0.9902, 0.9119], ["O", 0.2766, 0.4772, 0.6932], ["Y", 0.0104, 0.345, 0.9345], ["O", 0.398, 0.5274, 0.7818], ["O", 0.1664, 0.6465, 0.694], ["O", 0.8564, 0.6712, 0.9624], ["O", 0.6285, 0.455, 0.8941], ["O", 0.3511, 0.1586, 0.8471], ["O", 0.3643, 0.1557, 0.9602], ["O", 0.1126, 0.0384, 0.7429], ["O", 0.1068, 0.9035, 0.689], ["Y", 0.9548, 0.064, 0.8102], ["O", 0.8481, 0.1563, 0.6459], ["Al", 0.4952, 0.1485, 0.6576], ["O", 0.0355, 0.4698, 0.7389], ["Y", 0.9909, 0.8346, 0.9324], ["O", 0.1884, 0.368, 0.9613], ["O", 0.656, 0.8267, 0.6441], ["O", 0.5798, 0.4914, 0.7044], ["O", 0.3056, 0.6932, 0.7974], ["O", 0.8728, 0.8734, 0.7196], ["Al", 0.169, 0.4124, 0.8779], ["Al", 0.8603, 0.5253, 0.9487], ["Al", 0.1186, 0.4674, 0.7061], ["O", 0.0126, 0.3868, 0.86], ["O", 0.1804, 0.3109, 0.7463], ["O", 0.045, 0.0352, 0.85], ["O", 0.0914, 0.2465, 0.8959], ["O", 0.2193, 0.8911, 0.8219], ["O", 0.825, 0.2687, 0.906], ["Al", 0.0216, 0.1991, 0.6609], ["O", 0.3254, 0.1299, 0.6484], ["O", 0.5857, 0.7469, 0.6986], ["Y", 0.8133, 0.3232, 0.6687], ["O", 0.0044, 0.7128, 0.7304], ["Y", 0.6947, 0.3231, 0.8019], ["Y", 0.1724, 0.7112, 0.8989], ["Y", 0.5273, 0.8428, 0.9298], ["O", 0.688, 0.8669, 0.9617], ["O", 0.9882, 0.3005, 0.6911], ["O", 0.3268, 0.916, 0.7444], ["O", 0.492, 0.9926, 0.958]]}, "structure_after_r2scan": {"lattice_angstrom": [[9.567, 5.524, 0.0], [-9.567, 5.524, 0.0], [0.0, 0.0, 46.425]], "sites_fractional": [["Ga", 0.9936, 0.498, 0.606], ["Ga", 0.1656, 0.8268, 0.605], ["Ga", 0.9978, 0.9989, 0.604], ["Ga", 0.1609, 0.3305, 0.6012], ["Ga", 0.3291, 0.6634, 0.6024], ["Ga", 0.327, 0.1607, 0.6057], ["Ga", 0.4914, 0.4951, 0.6036], ["Ga", 0.6629, 0.8306, 0.6055], ["Ga", 0.4987, 0.9976, 0.6031], ["Ga", 0.6613, 0.3305, 0.6027], ["Ga", 0.83, 0.6642, 0.606], ["Ga", 0.8307, 0.1607, 0.6052], ["N", 0.1612, 0.6605, 0.5901], ["N", 0.3294, 0.9971, 0.5909], ["N", 0.1667, 0.1654, 0.59], ["N", 0.3284, 0.4977, 0.5892], ["N", 0.4964, 0.8301, 0.5903], ["N", 0.4911, 0.328, 0.5908], ["N", 0.6621, 0.6623, 0.5914], ["N", 0.8302, 0.9959, 0.5906], ["N", 0.6671, 0.1642, 0.5902], ["N", 0.8283, 0.4987, 0.5906], ["N", 0.9992, 0.8311, 0.5919], ["N", 0.9929, 0.3307, 0.5906], ["Ga", 0.1654, 0.6656, 0.5484], ["Ga", 0.3325, 0.9997, 0.5487], ["Ga", 0.1674, 0.1663, 0.5482], ["Ga", 0.3331, 0.5001, 0.5476], ["Ga", 0.5001, 0.8331, 0.5484], ["Ga", 0.4982, 0.3324, 0.5485], ["Ga", 0.6667, 0.6664, 0.5491], ["Ga", 0.8328, 0.9997, 0.5487], ["Ga", 0.6676, 0.1664, 0.5484], ["Ga", 0.8332, 0.5005, 0.5488], ["Ga", 0.9999, 0.8327, 0.5492], ["Ga", 0.9981, 0.3334, 0.5486], ["N", 0.0, 0.5, 0.5346], ["N", 0.1667, 0.8333, 0.5346], ["N", 0.0, 0.0, 0.5346], ["N", 0.1667, 0.3333, 0.5346], ["N", 0.3333, 0.6667, 0.5346], ["N", 0.3333, 0.1667, 0.5346], ["N", 0.5, 0.5, 0.5346], ["N", 0.6667, 0.8333, 0.5346], ["N", 0.5, 0.0, 0.5346], ["N", 0.6667, 0.3333, 0.5346], ["N", 0.8333, 0.6667, 0.5346], ["N", 0.8333, 0.1667, 0.5346], ["Ga", 0.0, 0.5, 0.4925], ["Ga", 0.1667, 0.8333, 0.4925], ["Ga", 0.0, 0.0, 0.4925], ["Ga", 0.1667, 0.3333, 0.4925], ["Ga", 0.3333, 0.6667, 0.4925], ["Ga", 0.3333, 0.1667, 0.4925], ["Ga", 0.5, 0.5, 0.4925], ["Ga", 0.6667, 0.8333, 0.4925], ["Ga", 0.5, 0.0, 0.4925], ["Ga", 0.6667, 0.3333, 0.4925], ["Ga", 0.8333, 0.6667, 0.4925], ["Ga", 0.8333, 0.1667, 0.4925], ["N", 0.1667, 0.6667, 0.4787], ["N", 0.3333, 1.0, 0.4787], ["N", 0.1667, 0.1667, 0.4787], ["N", 0.3333, 0.5, 0.4787], ["N", 0.5, 0.8333, 0.4787], ["N", 0.5, 0.3333, 0.4787], ["N", 0.6667, 0.6667, 0.4787], ["N", 0.8333, 1.0, 0.4787], ["N", 0.6667, 0.1667, 0.4787], ["N", 0.8333, 0.5, 0.4787], ["N", 0.0, 0.8333, 0.4787], ["N", 1.0, 0.3333, 0.4787], ["Ga", 0.1667, 0.6667, 0.4365], ["Ga", 0.3333, 1.0, 0.4365], ["Ga", 0.1667, 0.1667, 0.4365], ["Ga", 0.3333, 0.5, 0.4365], ["Ga", 0.5, 0.8333, 0.4365], ["Ga", 0.5, 0.3333, 0.4365], ["Ga", 0.6667, 0.6667, 0.4365], ["Ga", 0.8333, 1.0, 0.4365], ["Ga", 0.6667, 0.1667, 0.4365], ["Ga", 0.8333, 0.5, 0.4365], ["Ga", 0.0, 0.8333, 0.4365], ["Ga", 1.0, 0.3333, 0.4365], ["N", 0.0, 0.5, 0.4227], ["N", 0.1667, 0.8333, 0.4227], ["N", 0.0, 0.0, 0.4227], ["N", 0.1667, 0.3333, 0.4227], ["N", 0.3333, 0.6667, 0.4227], ["N", 0.3333, 0.1667, 0.4227], ["N", 0.5, 0.5, 0.4227], ["N", 0.6667, 0.8333, 0.4227], ["N", 0.5, 0.0, 0.4227], ["N", 0.6667, 0.3333, 0.4227], ["N", 0.8333, 0.6667, 0.4227], ["N", 0.8333, 0.1667, 0.4227], ["Ga", 0.0, 0.5, 0.3806], ["Ga", 0.1667, 0.8333, 0.3806], ["Ga", 0.0, 0.0, 0.3806], ["Ga", 0.1667, 0.3333, 0.3806], ["Ga", 0.3333, 0.6667, 0.3806], ["Ga", 0.3333, 0.1667, 0.3806], ["Ga", 0.5, 0.5, 0.3806], ["Ga", 0.6667, 0.8333, 0.3806], ["Ga", 0.5, 0.0, 0.3806], ["Ga", 0.6667, 0.3333, 0.3806], ["Ga", 0.8333, 0.6667, 0.3806], ["Ga", 0.8333, 0.1667, 0.3806], ["N", 0.1667, 0.6667, 0.3668], ["N", 0.3333, 1.0, 0.3668], ["N", 0.1667, 0.1667, 0.3668], ["N", 0.3333, 0.5, 0.3668], ["N", 0.5, 0.8333, 0.3668], ["N", 0.5, 0.3333, 0.3668], ["N", 0.6667, 0.6667, 0.3668], ["N", 0.8333, 1.0, 0.3668], ["N", 0.6667, 0.1667, 0.3668], ["N", 0.8333, 0.5, 0.3668], ["N", 0.0, 0.8333, 0.3668], ["N", 1.0, 0.3333, 0.3668], ["H", 0.3333, 1.0, 0.3448], ["H", 0.1667, 0.1667, 0.3448], ["H", 0.3333, 0.5, 0.3448], ["H", 0.5, 0.8333, 0.3448], ["H", 0.6667, 0.6667, 0.3448], ["H", 0.6667, 0.1667, 0.3448], ["H", 0.8333, 0.5, 0.3448], ["H", 0.0, 0.8333, 0.3448], ["H", 1.0, 0.3333, 0.3448], ["Ga", 0.0037, 0.502, 0.0019], ["Ga", 0.1716, 0.8404, 0.9958], ["Ga", 0.0058, 0.0026, 0.0025], ["Ga", 0.1711, 0.3375, 0.0003], ["Ga", 0.3399, 0.6697, 0.999], ["Ga", 0.3393, 0.168, 0.9991], ["Ga", 0.502, 0.501, 0.0027], ["Ga", 0.6699, 0.8379, 0.0004], ["Ga", 0.502, 0.0034, 0.9983], ["Ga", 0.6716, 0.3398, 0.9986], ["Ga", 0.8373, 0.6722, 0.0021], ["Ga", 0.8395, 0.1697, 0.0006], ["N", 0.1729, 0.6736, 0.0115], ["N", 0.335, 0.9997, 0.0133], ["N", 0.1737, 0.1717, 0.0134], ["N", 0.3351, 0.5043, 0.015], ["N", 0.5031, 0.8376, 0.0132], ["N", 0.505, 0.3339, 0.0142], ["N", 0.6698, 0.6716, 0.0141], ["N", 0.8369, 0.0024, 0.015], ["N", 0.6706, 0.1709, 0.0119], ["N", 0.8361, 0.5032, 0.0146], ["N", 0.0081, 0.836, 0.0141], ["N", 0.0042, 0.3357, 0.0146], ["Ga", 0.1684, 0.6691, 0.0548], ["Ga", 0.333, 0.9992, 0.0551], ["Ga", 0.1685, 0.1681, 0.0557], ["Ga", 0.3329, 0.5008, 0.0563], ["Ga", 0.5001, 0.8341, 0.0554], ["Ga", 0.5007, 0.3325, 0.0559], ["Ga", 0.6672, 0.6678, 0.0562], ["Ga", 0.8334, 0.0002, 0.0564], ["Ga", 0.6667, 0.1672, 0.0549], ["Ga", 0.8329, 0.4996, 0.0562], ["Ga", 0.0022, 0.8336, 0.0559], ["Ga", 0.0006, 0.3333, 0.0562], ["N", 0.0, 0.5, 0.0697], ["N", 0.1667, 0.8333, 0.0697], ["N", 0.0, 0.0, 0.0697], ["N", 0.1667, 0.3333, 0.0697], ["N", 0.3333, 0.6667, 0.0697], ["N", 0.3333, 0.1667, 0.0697], ["N", 0.5, 0.5, 0.0697], ["N", 0.6667, 0.8333, 0.0697], ["N", 0.5, 0.0, 0.0697], ["N", 0.6667, 0.3333, 0.0697], ["N", 0.8333, 0.6667, 0.0697], ["N", 0.8333, 0.1667, 0.0697], ["Ga", 0.0, 0.5, 0.1119], ["Ga", 0.1667, 0.8333, 0.1119], ["Ga", 0.0, 0.0, 0.1119], ["Ga", 0.1667, 0.3333, 0.1119], ["Ga", 0.3333, 0.6667, 0.1119], ["Ga", 0.3333, 0.1667, 0.1119], ["Ga", 0.5, 0.5, 0.1119], ["Ga", 0.6667, 0.8333, 0.1119], ["Ga", 0.5, 0.0, 0.1119], ["Ga", 0.6667, 0.3333, 0.1119], ["Ga", 0.8333, 0.6667, 0.1119], ["Ga", 0.8333, 0.1667, 0.1119], ["N", 0.1667, 0.6667, 0.1257], ["N", 0.3333, 1.0, 0.1257], ["N", 0.1667, 0.1667, 0.1257], ["N", 0.3333, 0.5, 0.1257], ["N", 0.5, 0.8333, 0.1257], ["N", 0.5, 0.3333, 0.1257], ["N", 0.6667, 0.6667, 0.1257], ["N", 0.8333, 1.0, 0.1257], ["N", 0.6667, 0.1667, 0.1257], ["N", 0.8333, 0.5, 0.1257], ["N", 0.0, 0.8333, 0.1257], ["N", 1.0, 0.3333, 0.1257], ["Ga", 0.1667, 0.6667, 0.1678], ["Ga", 0.3333, 1.0, 0.1678], ["Ga", 0.1667, 0.1667, 0.1678], ["Ga", 0.3333, 0.5, 0.1678], ["Ga", 0.5, 0.8333, 0.1678], ["Ga", 0.5, 0.3333, 0.1678], ["Ga", 0.6667, 0.6667, 0.1678], ["Ga", 0.8333, 1.0, 0.1678], ["Ga", 0.6667, 0.1667, 0.1678], ["Ga", 0.8333, 0.5, 0.1678], ["Ga", 0.0, 0.8333, 0.1678], ["Ga", 1.0, 0.3333, 0.1678], ["N", 0.0, 0.5, 0.1816], ["N", 0.1667, 0.8333, 0.1816], ["N", 0.0, 0.0, 0.1816], ["N", 0.1667, 0.3333, 0.1816], ["N", 0.3333, 0.6667, 0.1816], ["N", 0.3333, 0.1667, 0.1816], ["N", 0.5, 0.5, 0.1816], ["N", 0.6667, 0.8333, 0.1816], ["N", 0.5, 0.0, 0.1816], ["N", 0.6667, 0.3333, 0.1816], ["N", 0.8333, 0.6667, 0.1816], ["N", 0.8333, 0.1667, 0.1816], ["Ga", 0.0, 0.5, 0.2238], ["Ga", 0.1667, 0.8333, 0.2238], ["Ga", 0.0, 0.0, 0.2238], ["Ga", 0.1667, 0.3333, 0.2238], ["Ga", 0.3333, 0.6667, 0.2238], ["Ga", 0.3333, 0.1667, 0.2238], ["Ga", 0.5, 0.5, 0.2238], ["Ga", 0.6667, 0.8333, 0.2238], ["Ga", 0.5, 0.0, 0.2238], ["Ga", 0.6667, 0.3333, 0.2238], ["Ga", 0.8333, 0.6667, 0.2238], ["Ga", 0.8333, 0.1667, 0.2238], ["N", 0.1667, 0.6667, 0.2376], ["N", 0.3333, 1.0, 0.2376], ["N", 0.1667, 0.1667, 0.2376], ["N", 0.3333, 0.5, 0.2376], ["N", 0.5, 0.8333, 0.2376], ["N", 0.5, 0.3333, 0.2376], ["N", 0.6667, 0.6667, 0.2376], ["N", 0.8333, 1.0, 0.2376], ["N", 0.6667, 0.1667, 0.2376], ["N", 0.8333, 0.5, 0.2376], ["N", 0.0, 0.8333, 0.2376], ["N", 1.0, 0.3333, 0.2376], ["H", 0.3333, 1.0, 0.2595], ["H", 0.1667, 0.1667, 0.2595], ["H", 0.3333, 0.5, 0.2595], ["H", 0.5, 0.8333, 0.2595], ["H", 0.6667, 0.6667, 0.2595], ["H", 0.6667, 0.1667, 0.2595], ["H", 0.8333, 0.5, 0.2595], ["H", 0.0, 0.8333, 0.2595], ["H", 1.0, 0.3333, 0.2595], ["O", 0.1729, 0.7984, 0.6442], ["Y", 0.9837, 0.6766, 0.6756], ["Y", 0.6787, 0.659, 0.7978], ["O", 0.458, 0.1084, 0.7988], ["O", 0.8704, 0.163, 0.9614], ["Y", 0.1925, 0.1262, 0.884], ["Al", 0.6985, 0.827, 0.7278], ["O", 0.3655, 0.8951, 0.9093], ["O", 0.3132, 0.448, 0.858], ["O", 0.9866, 0.985, 0.9634], ["Al", 0.0097, 0.5266, 0.8374], ["Y", 0.3411, 0.3758, 0.8162], ["Y", 0.1358, 0.463, 0.7802], ["O", 0.8921, 0.5845, 0.8487], ["O", 0.8635, 0.1084, 0.7705], ["Al", 0.912, 0.5377, 0.7382], ["Al", 0.2761, 0.7505, 0.6643], ["O", 0.5, 0.0059, 0.6426], ["Al", 0.3407, 0.4977, 0.9467], ["O", 0.3957, 0.8565, 0.6904], ["Y", 0.4772, 0.0882, 0.8677], ["O", 0.1079, 0.1573, 0.6884], ["O", 0.5413, 0.9147, 0.7733], ["O", 0.3174, 0.6435, 0.6432], ["O", 0.1653, 0.6778, 0.8513], ["O", 0.0271, 0.0453, 0.6422], ["O", 0.1576, 0.3418, 0.6413], ["O", 0.8365, 0.4749, 0.7026], ["O", 0.6271, 0.1665, 0.7564], ["O", 0.3329, 0.6645, 0.7411], ["Al", 0.2933, 0.794, 0.8269], ["O", 0.9318, 0.5927, 0.9148], ["O", 0.631, 0.3027, 0.6413], ["O", 0.8845, 0.8359, 0.8085], ["O", 0.5742, 0.7967, 0.8873], ["O", 0.7218, 0.003, 0.7223], ["O", 0.6905, 0.3803, 0.9584], ["Y", 0.5246, 0.5717, 0.8773], ["O", 0.6605, 0.254, 0.8487], ["Al", 0.3512, 0.0105, 0.9389], ["Al", 0.436, 0.7198, 0.7738], ["O", 0.7608, 0.4669, 0.76], ["O", 0.7559, 0.0046, 0.8412], ["O", 0.4761, 0.4832, 0.9644], ["Al", 0.6983, 0.0545, 0.7573], ["O", 0.1783, 0.8678, 0.954], ["Y", 0.6066, 0.3336, 0.7254], ["O", 0.5894, 0.1784, 0.6901], ["O", 0.1153, 0.305, 0.8104], ["O", 0.5801, 0.7019, 0.8338], ["Al", 0.1517, 0.0512, 0.6677], ["Al", 0.5939, 0.854, 0.8498], ["O", 0.4551, 0.894, 0.8449], ["Al", 0.3019, 0.0763, 0.814], ["Y", 0.9799, 0.1335, 0.7275], ["Y", 0.0034, 0.8196, 0.8437], ["O", 0.5786, 0.4421, 0.8118], ["O", 0.3663, 0.6626, 0.9587], ["Al", 0.4581, 0.019, 0.7676], ["O", 0.3863, 0.1374, 0.9073], ["Al", 0.2973, 0.7825, 0.7225], ["O", 0.8267, 0.6698, 0.6458], ["O", 0.3949, 0.4639, 0.9139], ["Al", 0.0336, 0.8838, 0.7251], ["Y", 0.6115, 0.9451, 0.6769], ["O", 0.2305, 0.1574, 0.7941], ["Al", 0.304, 0.4848, 0.6571], ["Y", 0.8754, 0.1114, 0.8795], ["Y", 0.639, 0.6375, 0.6688], ["Y", 0.5014, 0.3477, 0.9328], ["Al", 0.8502, 0.0047, 0.9493], ["O", 0.1842, 0.5308, 0.9076], ["O", 0.6091, 0.7283, 0.7584], ["O", 0.0968, 0.885, 0.8905], ["Y", 0.7902, 0.4113, 0.881], ["O", 0.9572, 0.462, 0.8029], ["O", 0.4566, 0.4929, 0.6433], ["O", 0.4138, 0.2978, 0.7458], ["O", 0.9797, 0.4872, 0.9627], ["Y", 0.4143, 0.5017, 0.7317], ["O", 0.9666, 0.4994, 0.645], ["Al", 0.2423, 0.199, 0.757], ["O", 0.877, 0.9729, 0.9136], ["O", 0.2744, 0.4792, 0.6939], ["Y", 0.0048, 0.3453, 0.9332], ["O", 0.391, 0.5348, 0.7824], ["O", 0.1621, 0.6461, 0.6942], ["O", 0.8523, 0.6711, 0.9626], ["O", 0.6277, 0.4573, 0.8942], ["O", 0.3386, 0.16, 0.848], ["O", 0.3611, 0.1572, 0.9604], ["O", 0.1111, 0.0422, 0.7434], ["O", 0.1026, 0.9048, 0.6893], ["Y", 0.9536, 0.0729, 0.8104], ["O", 0.8481, 0.1595, 0.6462], ["Al", 0.4936, 0.1504, 0.658], ["O", 0.0304, 0.471, 0.7393], ["Y", 0.9766, 0.8359, 0.9313], ["O", 0.1806, 0.3661, 0.9609], ["O", 0.6523, 0.8265, 0.6444], ["O", 0.574, 0.494, 0.7051], ["O", 0.2976, 0.6995, 0.7978], ["O", 0.8702, 0.8758, 0.7209], ["Al", 0.1645, 0.4215, 0.8774], ["Al", 0.8549, 0.5253, 0.9488], ["Al", 0.1163, 0.4692, 0.7069], ["O", 0.007, 0.4036, 0.8618], ["O", 0.1748, 0.3138, 0.7474], ["O", 0.0268, 0.0386, 0.8527], ["O", 0.0932, 0.2557, 0.8954], ["O", 0.2103, 0.8979, 0.8218], ["O", 0.8141, 0.2428, 0.9043], ["Al", 0.0204, 0.2021, 0.6615], ["O", 0.3231, 0.1305, 0.6487], ["O", 0.5844, 0.7502, 0.6993], ["Y", 0.8102, 0.3237, 0.6696], ["O", 0.0045, 0.7164, 0.7309], ["Y", 0.6867, 0.3305, 0.8021], ["Y", 0.1621, 0.7125, 0.8991], ["Y", 0.5094, 0.8372, 0.931], ["O", 0.6849, 0.8697, 0.9606], ["O", 0.9863, 0.3025, 0.6917], ["O", 0.3225, 0.9216, 0.7442], ["O", 0.4833, 0.9899, 0.9586]]}, "definitions": "The barrier for holes is the channel's valence edge less the insulator's, and that for electrons is the insulator's conduction edge less the channel's. By our own rule, the glass's valence edge passes over one filled level for every 20 anions, which in oxides usually puts it 0.2 to 0.7 eV under the highest, and with nitrogen can put it further. Its conduction edge passes over up to as many empty levels that are spread over fewer than ten atoms.", "run_times": ["r²SCAN and HSE06 on the channel's crystal (4 atoms): 11 s on 16 vCPUs (Intel Xeon).", "melt, quench and vibrations of the glass with PET-MAD, 6 runs (110 atoms): 1,494 to 2,301 s each on 4 vCPUs (AMD EPYC).", "r²SCAN relaxation of the glass in the DFT code, 6 runs (110 atoms): 90 to 662 s each on 16 vCPUs (AMD EPYC, Intel Xeon).", "levels of the glass in the DFT code, once with HSE06 and twice with dielectric-dependent PBE0, 6 runs (110 atoms): 173 to 328 s each on 16 vCPUs (AMD EPYC, Intel Xeon).", "melt and quench of the insulator on the channel with PET-MAD, 10 runs (292 atoms): 1,172 to 1,667 s each on 16 vCPUs (AMD EPYC).", "r²SCAN relaxation of the stack in the DFT code, 10 runs (382 atoms): 294 to 657 s each on 16 vCPUs (AMD EPYC, Intel Xeon)."]}